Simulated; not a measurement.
{"formula": "CoCrGeO6", "space_group": "P4_2nm", "property": "electric field gradients and quadrupole couplings", "method": {"name": "r²SCAN+U (U = 2.3 eV on Co and 1 eV on Cr)", "program": "dft", "known_error": "In our tests on 74 crystals, none a known magnet or with a U, 83 quadrupole couplings lay typically 10% from the measured ones, but small ones can be far off, and in four salts with nearly degenerate d orbitals Fe's Mössbauer splittings were mostly 1.6 to 3 times too large."}, "notes": ["The gradients are for atoms at rest. Vzz is the tensor's principal value of largest size. A coupling is the size of eQVzz/h, for the isotope's tabulated quadrupole moment Q (Stone, IAEA, INDC(NDS)-0833, 2021). A site's number counts its element's sites in the structure's order.", "The gradients are those of the magnetic state, whose order, uneven filling of the orbitals or slight distortion can give a site a gradient or an asymmetry that the structure's symmetry forbids. Where it makes a site's atoms differ, the largest is given. An NQR line leaves out the hyperfine field of that order, which would split it.", "The remaining notes are on the crystal's structure and ground state.", "r²SCAN+U can choose the wrong magnetic order, or give one to a crystal that really has none."], "caution": "Some of these results are doubtful; see the notes after them.", "structure": {"cell": {"a": 4.359, "c": 8.63}, "sites": [["Co", "2a", 0, 0, 0], ["Cr", "2a", 0, 0, 0.3333], ["Ge", "2a", 0, 0, 0.6678], ["O", "4c", 0.1963, 0.1963, 0.8333], ["O", "4c", 0.1952, 0.1952, 0.1676], ["O", "4c", 0.1964, 0.1964, 0.5002]], "relaxed_in": "r²SCAN+U (U = 2.3 eV on Co and 1 eV on Cr)", "starting_structure": "a calculated one from the Alexandria database"}, "values": {"sites": {"Co": {"Vzz_1e21_V_per_m2": 2.01, "asymmetry": 0.77, "Vzz_axis": "at right angles to c (towards a neighbouring O)", "isotope": "59Co", "quadrupole_coupling_size_MHz": 20.4, "highest_NQR_line_MHz": 4.1}, "Cr": {"Vzz_1e21_V_per_m2": -6.37, "asymmetry": 0.88, "isotope": "53Cr", "quadrupole_coupling_size_MHz": 23.1, "highest_NQR_line_MHz": 13.0}, "Ge": {"Vzz_1e21_V_per_m2": -2.09, "asymmetry": 0.78, "isotope": "73Ge", "quadrupole_coupling_size_MHz": 9.91, "highest_NQR_line_MHz": 1.57}, "O1": {"Vzz_1e21_V_per_m2": -8.15, "asymmetry": 0.03, "isotope": "17O", "quadrupole_coupling_size_MHz": 5.05, "highest_NQR_line_MHz": 1.51}, "O2": {"Vzz_1e21_V_per_m2": -6.9, "asymmetry": 0.71, "isotope": "17O", "quadrupole_coupling_size_MHz": 4.27, "highest_NQR_line_MHz": 1.18}, "O3": {"Vzz_1e21_V_per_m2": -5.79, "asymmetry": 0.83, "isotope": "17O", "quadrupole_coupling_size_MHz": 3.58, "highest_NQR_line_MHz": 0.975}}}, "ground_state": {"method": "r²SCAN+U", "program": "dft", "energy_above_hull_meV_per_atom": 98, "magnetic_order": "ferromagnetic"}, "notes_on_the_results": {"notes": ["By Löwdin's projections, Co's d orbitals hold 7.19 electrons, and dxy + dx²−y² − (dxz + dyz)/2 − dz² is +0.09, with z along the axis of Vzz. These counts move charge from anions to cations, so they compare only between sites with like neighbours, and to about 0.03 electron. A positive imbalance makes Vzz more positive, but uneven p orbitals, which aren't counted, often outweigh it.", "At Cr, Ge, O1, O2 and O3, a coarser mesh of k-points may change the gradient by up to a quarter, or by 0.04 × 10²¹ V/m² where it is small.", "Where the asymmetry is near 1, Vzz's sign and axis say little.", "The remaining notes are on the crystal's structure and ground state.", "The electrons with a U may settle in several states, and this is the lowest that a search found in this cell.", "The crystal comes out as a metal with its U, which suits insulators: a U favours moments, and an order of charges or orbitals that would open a gap can be missed."]}, "run_times": {"this_property": ["r²SCAN+U single point with electric field gradients, 2 runs (18 atoms, spin-polarised): 38 s (512 k-points) and 76 s (1,152 k-points) on 16 vCPUs (AMD EPYC).", "r²SCAN+U single point (18 atoms, 512 k-points, spin-polarised): 45 s on 16 vCPUs (AMD EPYC).", "Together these used 42 vCPU-minutes."]}}